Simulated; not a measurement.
{"formula": "U2Co6Al19", "space_group": "C2/m", "property": "altermagnetism and spin splitting", "method": {"name": "r²SCAN", "program": "dft", "known_error": "Its classing of a given order agreed with a second analysis for all 137 antiferromagnets in our tests, so it is as sure as the calculated order and structure."}, "notes": ["These values belong to the calculated collinear order, which may well not be the real one, and another order would have others.", "The values leave out spin–orbit coupling.", "The remaining notes are on the crystal's structure and ground state.", "A partly filled 5f shell has several states in r²SCAN, and a calculation can end in one that is up to 0.1 eV per atom above the lowest, with another gap and another ranking of the magnetic orders. In our tests, r²SCAN's volumes for metals with moments on uranium ran from 4% too small to 7% too large.", "The moments on uranium are the spins alone, without the orbital moment, which opposes the spin and is usually as large or larger. The real moments on uranium, and their order, may be quite different, and in many such metals they vanish.", "DFT can miss strong correlation in the 5f bands of uranium, so the real states at the Fermi level may be quite different.", "r²SCAN can give a metal moments that are too large, or that the real one lacks, and can choose the wrong order."], "values": {"is_altermagnet": false, "largest_spin_moment_within_a_sphere_μB": 2.38}, "structure": {"cell": {"a": 17.451, "b": 11.938, "c": 8.115, "beta": 103.97}, "sites": [["U", "4i", 0.2203, 0, 0.2258], ["U", "4i", 0.2207, 0, 0.7461], ["Co", "4i", 0.0603, 0, 0.4051], ["Co", "4i", 0.0617, 0, 0.9059], ["Co", "8j", 0.1157, 0.3016, 0.6704], ["Co", "8j", 0.1206, 0.3002, 0.1883], ["Al", "4g", 0, 0.331, 0], ["Al", "4i", 0.4119, 0, 0.814], ["Al", "4i", 0.4191, 0, 0.3617], ["Al", "8j", 0.027, 0.3256, 0.3633], ["Al", "8j", 0.0522, 0.1175, 0.155], ["Al", "8j", 0.0543, 0.1168, 0.6479], ["Al", "8j", 0.1378, 0.1744, 0.9445], ["Al", "8j", 0.1482, 0.1659, 0.4483], ["Al", "8j", 0.1641, 0.3871, 0.9521], ["Al", "8j", 0.1825, 0.3835, 0.4657], ["Al", "8j", 0.2478, 0.2506, 0.7626]], "relaxed_in": "r²SCAN", "starting_structure": "a measured one from the Crystallography Open Database"}, "ground_state": {"method": "r²SCAN", "program": "dft", "energy_above_hull_meV_per_atom": 0, "magnetic_order": "antiferromagnetic"}, "notes_on_the_results": {"notes": ["In the calculated order, spins are parallel out to 4.22 Å, and opposed in half of the U1–U2 pairs at 6.05 Å and in half of the U2–U2 pairs at 7.19 Å. An element's sites are numbered as they come in the structure. The real crystal's pattern can be another.", "It isn't an altermagnet, since a translation takes one spin's atoms to the other's, which makes the two spins' bands the same at every k-point. None of the orders that were searched is one."]}}